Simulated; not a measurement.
{"formula": "Co2RhSn3", "space_group": "Cmmm", "property": "orbital make-up of the electronic states", "method": {"name": "r²SCAN, with Löwdin's projections of the states", "program": "our DFT code", "known_error": "In our tests on 61 crystals, our DFT code and VASP agreed within 0.05 eV on a centre and 1 point on a share nine times in ten, but another choice of orbitals often changes a share by 10 to 60% of itself, and typically moves a centre by 0.1 eV, or by 0.3 for an early metal's d and 0.7 for a metal's p."}, "notes": ["Our DFT code projects the states on free atoms' orbitals, made orthogonal by Löwdin's method, and our own script averages over energy, so counts and shares are approximate.", "A shell's centre is the mean energy of the middle 80% of its filled states, over all its element's atoms, and its marks are the means around their 10% and 90% points. Its count includes its share of the bonds, so a formally empty shell has one too.", "Energies are from the Fermi level, and states are counted down to −12 eV, or −17 for Sn 5s and Sn 5p. A shell may have gaps between its marks, so its centre is a mean and needn't be a level. Weight in a distant band can pull a mark far out, and the centre too.", "Densities of states are of both spins, and are converged to about 5%, except beside narrow peaks and in dips. Those at the Fermi level are averaged over about 0.1 eV, so beside a steep edge they take in its tail.", "The rest of the states lies in shells that aren't named, such as most elements' outer s, or in no orbital, as between the atoms. Most metals' empty p shells aren't projected on, so their neighbours' counts and shares take in part of that weight.", "These states are calculated without spin–orbit coupling, which would split Sn 5p.", "The remaining notes are on the crystal's structure and ground state.", "r²SCAN puts the magnetic metals Cr, Fe and Co too low in energy beside many of their compounds, so one that has been made can seem unstable, most of all where that element is among its competing phases. r²SCAN puts grey tin, the reference for Sn, about 0.1 eV per atom too far below white tin, the metal (against the real difference in Mehl et al., arXiv:2010.07168). So a metal's formation energy can be about 0.1 eV too high for each Sn atom, as our fit to measured intermetallics also finds, with a wide scatter. That changes its energy above the hull only where elemental Sn is a competing phase.", "r²SCAN can give a metal moments that are too large, or that the real one lacks, and can choose the wrong order."], "caution": "The crystal's structure or ground state is in some doubt; see the notes after the results.", "values": {"filled_shells": {"Co 3d": {"electrons_per_atom": 7.9, "centre_eV": -1.96, "lower_mark_eV": -3.8, "upper_mark_eV": -0.6}, "Rh 4d": {"electrons_per_atom": 8.5, "centre_eV": -2.96, "lower_mark_eV": -5.1, "upper_mark_eV": -1.0}, "Sn 5s": {"electrons_per_atom": 1.4, "centre_eV": -7.98, "lower_mark_eV": -10.3, "upper_mark_eV": -3.7}, "Sn 5p": {"electrons_per_atom": 2.7, "centre_eV": -3.71, "lower_mark_eV": -7.5, "upper_mark_eV": -1.1}}, "states_at_the_fermi_level_per_eV_per_atom": 0.32, "mean_states_per_eV_per_atom_in_ranges_from_the_fermi_level": {"−1.5 to 0 eV": 1.03, "−0.3 to 0 eV": 0.46, "0 to 0.3 eV": 0.38, "0 to 1.5 eV": 0.56}, "shares_at_the_fermi_level_percent": {"Co 3d": 51, "Sn 5p": 29, "Rh 4d": 13, "Sn 5s": 4, "the rest": 3}, "states_at_the_fermi_level_per_eV_per_atom_of_its_element": {"Co 3d": 0.48, "Rh 4d": 0.26, "Sn 5s": 0.024, "Sn 5p": 0.19}}, "structure": {"cell": {"a": 5.3, "b": 9.464, "c": 4.314}, "sites": [["Co", "4e", 0.25, 0.25, 0], ["Rh", "2a", 0, 0, 0], ["Sn", "2b", 0.5, 0, 0], ["Sn", "4j", 0, 0.1718, 0.5]], "relaxed_in": "r²SCAN", "starting_structure": "a calculated one, made by putting other elements into a structure from the Materials Project or the Crystallography Open Database and relaxing it with the learned potential PET-OMat"}, "ground_state": {"method": "r²SCAN", "program": "our DFT code", "energy_above_hull_meV_per_atom": 87, "magnetic_order": "antiferromagnetic"}, "repeats": [{"of": "the analysis of the shells", "report": ["VASP has no result, since this run didn't finish."]}, {"of": "the analysis of the Fermi level", "report": ["VASP has no result, since this run didn't finish."]}], "notes_on_the_results": {"notes": ["Within 1.5 eV of the Fermi level the density of states, per eV and atom and averaged over about 0.1 eV, is highest (1.67) at −1.40 eV. Within 1.5 eV of the Fermi level it is lowest (0.31) at +0.05 eV.", "The remaining notes are on the crystal's structure and ground state.", "In its magnetic order, a distortion shifts atoms by up to 0.02 Å, which is averaged out in the structure that is given."]}, "run_times": {"this_property": ["Our DFT code, r²SCAN single point with density of states (24 atoms, 175 k-points, 1,053-point k-mesh for the density of states, spin-polarised): 5.8 min on 16 vCPUs (Intel Xeon)."]}}